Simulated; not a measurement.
{"formula": "Cu(IO3)2", "space_group": "P2_1/m", "property": "surface energy and band edges", "of": {"face": "(1 0 3)", "termination": "I, with IO3 (out of Cu2I2O6) at 0.64 Å, 2 O at 1.04 Å, I at 2.35 Å, O (out of 3 O) at 2.43 Å, Cu2IO3 (out of Cu2I2O6) at 2.97 Å, 2 O at 3.39 Å, O at 3.47 Å and I at 4.70 Å beneath it as cut"}, "method": {"name": "r²SCAN+rVV10 on a slab, with HSE06 for the band edges that are marked so", "program": "dft", "known_error": "Magnets with a gap are untested, and on ten faces of other crystals ionisation energies were on average 0.8 eV too low in r²SCAN and 0.4 eV off in HSE06, and up to 1.7 and 1.1 too low."}, "notes": ["The slab was started in the crystal's magnetic order, and no other was tried at the face.", "The band edges are the crystal's own, and leave out the face's states in the gap.", "Layers, chains or molecules can stay where the learned potential left them, with forces under the limit, so the outer atoms' moves are unsure.", "The moments are sizes, for each element's outermost atoms, however deep those lie. Each is within a sphere whose radius is about 0.4 of its atom's shortest bond, so a change in that bond at the face changes the value by that alone.", "The cut isn't flat, but goes round some atoms.", "The cut breaks 3.7 Cu–O (2.33 Å) bonds per nm², for the two new faces together.", "The slab's atoms weren't shaken in DFT, so any distortion that orders the orbitals at the face may have been missed. In our tests with a U on six faces whose ions have a choice of orbitals, shaking lowered two surface energies, by 12 and 23%.", "The slab is bare and stoichiometric. A learned potential (PET-OMat) chose its cut and starting positions, from which r²SCAN+rVV10 relaxed it, with its middle held. A reconstruction may have been missed.", "The values leave out spin–orbit coupling.", "The remaining notes are on the crystal's structure and ground state.", "Without a U, the gap in r²SCAN+rVV10 of a compound with moments on an open d shell can be several times too narrow.", "r²SCAN+rVV10 can choose the wrong magnetic order, or give one to a crystal that really has none."], "caution": "The crystal's structure or ground state is in some doubt; see the notes after the results.", "values": {"surface_energy_J_per_m2": 0.6, "ionisation_energy_eV": 4.6, "electron_affinity_eV": 3.52, "ionisation_energy_hse06_eV": 5.82, "electron_affinity_hse06_eV": 2.37, "gap_at_face_eV": 0.56, "empty_surface_states_below_conduction_bottom_eV": 0.52, "tensile_surface_stress_averaged_over_directions_N_per_m": -0.3, "outer_atoms_move_out_from_slab_middle_A": {"I": -0.37}, "moment_within_spheres_of_topmost_atoms_μB": {"Cu": 0.66}, "their_moment_within_spheres_in_the_crystal_μB": {"Cu": 0.69}}, "structure": {"cell": {"a": 4.943, "b": 6.276, "c": 8.157, "beta": 91.91}, "sites": [["Cu", "2a", 0, 0, 0], ["I", "2e", 0.0271, 0.25, 0.6563], ["I", "2e", 0.4645, 0.25, 0.2639], ["O", "2e", 0.1378, 0.25, 0.8804], ["O", "2e", 0.6995, 0.25, 0.1023], ["O", "4f", 0.2393, 0.0309, 0.1913], ["O", "4f", 0.2478, 0.0349, 0.5956]], "relaxed_in": "r²SCAN+rVV10", "starting_structure": "a calculated one from the Materials Project", "slab": {"atoms": 144, "thickness_A": 18.8, "surface_cell": {"a": 6.28, "b": 17.16, "gamma": 90.0}}}, "ground_state": {"method": "r²SCAN+rVV10", "program": "dft", "energy_above_hull_meV_per_atom": 0, "magnetic_order": "ferromagnetic", "kind_of_order_is_decided_in_this_method": false}, "notes_on_the_results": {"notes": ["The remaining notes are on the crystal's structure and ground state.", "The magnetic order is undecided, since the lowest states are too close to rank with confidence.", "The gap depends on the order: in r²SCAN+rVV10 and on the same k-points, another state, with opposed spins and no net moment, has a gap that is 0.11 eV wider."]}, "run_times": {"this_property": ["The learned potential PET-OMat, first guess at the structure, which DFT may not use (18 atoms): 10 s on 4 vCPUs (AMD EPYC).", "The learned potential PET-OMat, screening and relaxations of candidate slabs, 4 runs: from 1.8 min (at most 96 atoms, 1 face) to 6.6 min (at most 96 atoms, 13 faces) on 16 vCPUs, summing to 16 min.", "r²SCAN+rVV10 relaxation in a fixed cell, 6 runs (spin-polarised, cell with vacuum): from 30 s (36 atoms, 12 k-points, 6 steps) to 6.7 min (144 atoms, 8 k-points, 7 steps) on 16 vCPUs, summing to 14 min.", "r²SCAN+rVV10 single point, 12 runs (spin-polarised): from 8 s (18 atoms, 60 k-points) to 5.8 min (144 atoms, 10 k-points, cell with vacuum) on 16 vCPUs, summing to 13 min.", "r²SCAN+rVV10 single point with band energies, 4 runs (spin-polarised): from 6 s (18 atoms, 36 k-points, bands at 1 k-point) to 16 min (144 atoms, 10 k-points, bands at 14 k-points, cell with vacuum) on 16 vCPUs, summing to 20 min.", "HSE06 single point with band energies (18 atoms, 36 k-points, bands at 3 k-points, spin-polarised): 48 s on 16 vCPUs (AMD EPYC).", "HSE06 single point, 3 runs (spin-polarised, cell with vacuum): from 88 s (36 atoms, 6 k-points) to 12 min (90 atoms, 3 k-points) on 16 vCPUs (AMD EPYC), summing to 15 min.", "Together these used 21 vCPU-hours.", "These runs were for 3 cuts of its faces together."]}}